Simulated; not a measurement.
{"formula": "PrCrTeO6", "space_group": "P-31c", "property": "magnetic ground state among collinear orders", "method": {"name": "r²SCAN+U (U = 1 eV on Cr)", "program": "our DFT code", "known_error": "On oxides and halides with a U in our tests, it told rightly whether a magnet has a net moment or is an antiferromagnet in 158 of 184, missed measured ordered moments by 0.3 μB on average, and gave an order to 10 of 11 that really have none. Its competing phases and elements may have used one too. Put on one zero, their energies agreed within 0.13 meV per atom in nine of ten, but about one magnetic run in fifty ended in another state."}, "notes": ["The moments are spins alone, and a site's is that within a sphere whose radius is about 0.4 of its atom's shortest bond.", "The values with spin–orbit coupling rest on a further run, with no atom moved and the spins started along c. All the others leave it out. That run, and the one without it on the same k-points, are VASP's in r²SCAN+U, since our DFT code can't add it with our PAW files that hold 4f electrons in the core. VASP's hold them there too.", "Pr is calculated as trivalent, with its 4f electrons held in the core, so their moment and levels are left out. Its PAW file is pslibrary's, regenerated with an added f projector that was set by agreement with VASP.", "Pr's filled 4f level can really lie above the anions' bands, and narrow the gap greatly.", "In our tests on oxides, the gap in r²SCAN with a U missed measured ones by 0.5 eV on average, and was about as often too wide as too narrow.", "The ground state's values with spin–orbit coupling are our DFT code's without it, plus the changes that VASP finds in r²SCAN+U, since our DFT code can't add it with our PAW files that hold 4f electrons in the core.", "The nearest spins form triangles, whose three spins can't all be opposed. So a non-collinear order, which this search leaves out, may be lower."], "caution": "Some of these results are doubtful; see the notes after them.", "values": {"magnetic_order_without_4f_moments": "antiferromagnetic", "kind_of_order_is_decided_in_this_method": true, "net_moment_without_4f_moments_μB_per_formula_unit": 0.0, "site_moments_without_4f_moments_μB": {"Cr": [2.43, -2.43]}, "with_spin_orbit": {"sizes_of_spin_moments_without_4f_moments_μB": {"Cr": 2.43}}, "without_it_on_the_same_k_points": {"sizes_of_spin_moments_without_4f_moments_μB": {"Cr": 2.43}}, "list_of_orders": [{"order": "the ground state's order (spins opposed in 2/3 of the Cr–Cr pairs at 5.17 Å and 1/3 at 5.95 Å)", "energy_meV_per_magnetic_atom": -4.7}, {"order": "spins opposed in 2/3 of the Cr–Cr pairs at 5.17 Å and half at 5.95 Å", "energy_meV_per_magnetic_atom": -4.6}, {"order": "spins opposed in 2/3 of the Cr–Cr pairs at 5.17 Å and 2/3 at 5.95 Å", "energy_meV_per_magnetic_atom": -4.6}, {"order": "parallel spins", "energy_meV_per_magnetic_atom": 0}]}, "structure": {"cell": {"a": 5.167, "c": 10.298}, "sites": [["Pr", "2b", 0, 0, 0], ["Cr", "2c", "1/3", "2/3", 0.25], ["Te", "2d", "2/3", "1/3", 0.25], ["O", "12i", 0.0089, 0.3747, 0.6452]], "relaxed_in": "r²SCAN+U (U = 1 eV on Cr)", "starting_structure": "a calculated one from the Materials Project"}, "ground_state": {"method": "r²SCAN+U", "program": "our DFT code", "energy_above_hull_meV_per_atom": 0}, "notes_on_the_results": {"notes": ["By their coarse meshes of k-points, the list's energies can be several meV off.", "Spins are opposed in 2/3 of the Cr–Cr pairs at 5.17 Å and in 1/3 at 5.95 Å. The spins form (100) layers 1.5 to 3.0 Å apart, two up and two down.", "This is the lowest state found from seven collinear starts. The list's distances and energies, per Cr, are from rougher runs with fewer k-points, on the structure relaxed from parallel spins. With the full k-points, and relaxed only where that promised a gain, this state lies 4.7 meV per Cr below parallel spins. Relaxing this order promised next to no gain, so its structure is the one to which the parallel start relaxed. The list leaves out further states, from +0.1 up."]}}